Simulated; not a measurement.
{"formula": "Hf2Te3", "space_group": "R-3", "property": "barrier to an atom's migration", "of": {"atom": "Te", "mechanism": "vacancy", "path": "the easiest that leads in all three directions"}, "method": {"name": "r²SCAN+rVV10 in a supercell, on paths from nudged elastic bands in the learned potential PET-MAD", "program": "The DFT code, with UPET 0.3.1 and ASE 3.30 for the paths", "known_error": ""}, "notes": ["The barrier is the least energy, above the lowest form of one isolated vacancy, at which the hops that were found join into one network in three directions. The energy to make the vacancy, its binding to other defects, and zero-point motion are left out.", "The supercell has 80 atoms and repeats every 13.9 Å, with the crystal's lattice held. The vacancy is neutral, since the crystal is a metal.", "The potential's own figures and the size corrections come from structures that the learned potential PET-MAD relaxed and DFT didn't. The potential was trained on r²SCAN.", "Each energy has its own size correction, for the strain between the defect and its periodic copies, which the potential finds in a cell of 320 atoms.", "The search follows a limited number of forms and hops, and can miss a lower path.", "Fixed settings of the search for hops, unless a run says otherwise: BFGS relaxes the defect's forms to 0.015 eV/Å or for 150 steps, whichever comes first. Each hop is first relaxed halfway along, in up to 5 of the roomiest ways past the atoms in between. Only hops that may bear on a barrier, and a few more, get a band, by one of those ways. Another way gets one only if its middle lies below that band's top, so a lower way can be missed. A band starts with 5 to 9 images between its ends, and has springs of 1 eV/Å² and the improved tangent. FIRE moves it to 0.3 eV/Å or for 25 steps, and then, with its top image climbing and looser limits for the others, to 0.04 eV/Å or for 80 steps. A band that passes a resting place is split there. A top image that hasn't settled is then moved on its own, by BFGS. A hop is given up if its ends relax to other places, if over 0.12 eV/Å is left on its top image, or if an atom jumps over 2.2 Å between images. In a larger cell BFGS relaxes each form and saddle to 0.01 eV/Å or for 110 steps, with a saddle kept from moving along its unstable mode, or along its band if none is found. It counts as lost there if its fastest atom's distance to one of its 4 nearest neighbours changes by over 0.3 Å. Any band still running 120 minutes into the search is stopped, and so is any relaxation at 180 minutes.", "Fixed settings of the denser bands in PET-MAD: up to 12 hops that still have no saddle, and may decide the easiest path or the barrier that was asked for, get such bands from two starts, and keep the lower. Those have 7 to 35 images between their ends, whatever number the run has set, and springs of 5 eV/Å². FIRE moves them whole for up to 250 steps, and only then do their top images climb, by BFGS. They are given up 220 minutes into the search, and in this potential the search's other two limits on time are 180 minutes longer than usual.", "Fixed settings of DFT's correction of a hop: it takes up to 10 quasi-Newton steps, which start from the potential's force constants and move no atom over 0.2 Å. They end once the next is predicted to change the energy by under 0.02 eV, or 0.06 after the last that is allowed, and that change is added. A saddle whose first forces reach 0.15 eV/Å (rms) is also tested by a step off it, if any step is left.", "The values leave out spin–orbit coupling."], "caution": "Some of these results are doubtful; see the notes after them.", "structure": {"cell": {"a": 6.965, "c": 19.687}, "sites": [["Hf", "3a", 0, 0, 0], ["Hf", "3b", 0, 0, 0.5], ["Hf", "6c", 0, 0, 0.1605], ["Te", "18f", 0.0022, 0.3486, 0.9213]], "relaxed_in": "r²SCAN+rVV10", "starting_structure": "a calculated one from the Materials Project"}, "values": {"barrier_in_all_three_directions_eV": 2.41, "hops_calculated_in_DFT": [{"between": "two Te sites", "length_Å": 4.22, "direction": "along ⟨2 0 −1⟩", "saddle_above_the_lowest_form_eV": 2.41}, {"between": "two Te sites", "length_Å": 4.15, "direction": "along ⟨2 0 −1⟩", "saddle_above_the_lowest_form_eV": 2.64}], "neighbours_of_the_moving_atom": {"at_the_limiting_saddle": "4 Hf at 2.70 to 2.99 Å and 4 Te at 3.50 to 3.71 Å", "nearest_other_atom_there": "Hf at 3.88 Å", "nearest_Hf_there_had_they_not_moved": "2.01 to 3.48 Å", "nearest_Hf_when_it_is_on_its_lattice_site": "4 at 2.87 to 2.92 Å"}, "size_correction_in_the_barrier_eV": -0.05, "by_the_learned_potential_alone": {"barrier_in_all_three_directions_eV": 2.39, "energies_along_the_limiting_hop_without_size_correction_eV": [0.08, 0.39, 0.88, 1.8, 2.43, 1.82, 0.88, 0.39, 0.07], "limiting_hop_bows_by_Å": 0.1}}, "ground_state": {"method": "r²SCAN+rVV10", "program": "dft", "energy_above_hull_meV_per_atom": 11, "magnetic_order": "none"}, "notes_on_the_results": {"notes": ["As the potential relaxes it, without DFT, the vacancy is on a single site (1 atom of Hf has moved 1.6 Å).", "The path also needs 2 other kinds of hop, with lower saddles, which this calculation left to the potential.", "On the potential's vacancy and saddle, r²SCAN+rVV10 found forces of 0.11 eV/Å (rms). Relaxing them in r²SCAN+rVV10 moved atoms by up to 0.13 Å. That took 1 step for the vacancy and 1 step for the saddle.", "Of 11 candidate hops, the potential has a finished band for 7. The search dropped 1 of the 11 beforehand, for lying over about 5 eV halfway or for sliding to another resting place. With no correction for the cell's size, it has the limiting hop's top at 2.43 eV. The lowest hops that this calculation left to the potential are one of 3.76 Å along ⟨201⟩, with its top at 0.97 eV; one of 3.92 Å along ⟨1 −1 0⟩, at 1.71 eV; one of 3.93 Å along ⟨201⟩, at 1.89 eV. Those with no finished band include one of 5.50 Å, whose roughly relaxed middle lies at 4.60 eV.", "The easiest path, which crosses the crystal in the ab plane, takes 1.78 eV, by a calculation that rests partly on structures which only the potential relaxed.", "To the potential this lattice is squeezed, with a mean pressure of 2.3 GPa, which can shift its own values.", "In the supercell the potential has 1.71 eV for the saddle that limits its own easiest path, and on the same structures, with no atom moved, a second potential, PET-OMat, has 1.45 eV."]}, "run_times": {"this_property": ["The learned potential PET-MAD, relaxations and nudged elastic bands for a vacancy's hops, then single points of the smaller cell in PET-OMat (79 atoms, at least 7 paths, minima and saddles relaxed again with 319 atoms): 5.5 min on 16 vCPUs (AMD EPYC).", "The learned potential PET-MAD, finite-difference Hessian to precondition DFT's steps, 3 runs (79 atoms): 54 to 63 s each on 4 vCPUs (Intel Xeon), summing to 2.9 min.", "r²SCAN+rVV10 single point, 7 runs (79 atoms, 3×3×3 k-mesh): 1.9 to 4.2 min each on 16 vCPUs, summing to 22 min.", "Together these used 7.5 vCPU-hours."]}}